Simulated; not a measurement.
{"title": "Si₂H₆(g) + H* → Si₂H₅* + H₂(g), at a surface Ge atom next to Ge on H-covered Si(001)-2×1", "sort": "exchange with a surface group", "process": "epitaxy on Si from the vapour, or its doping, pretreatment or contamination", "equation": "Si₂H₆(g) + H* → Si₂H₅* + H₂(g)", "surface": "H-covered Si(001)-2×1: rows of dimers, eight to a cell. Each dangling bond bears H. The site is the two atoms of one dimer (Ge and Ge), which each bear H. The step takes place at the first of those two atoms. In the equation, * marks a group on the surface.", "molecules": ["disilane"], "series": [{"series": "exchange with a surface group, as the reaction changes (crystal: Si; face: (001)-2×1; cover of the other sites: H; at a surface Ge atom next to Ge)", "what_changes": "the reaction", "here": "Si₂H₆(g) + H* → Si₂H₅* + H₂(g)"}, {"series": "exchange with a surface group, as the site's atoms change (reaction: Si₂H₆(g) + H* → Si₂H₅* + H₂(g); crystal: Si; face: (001)-2×1; cover of the other sites: H)", "what_changes": "the site's atoms", "here": "at a surface Ge atom next to Ge"}], "method": {"slab": "The slab has 7 atomic layers, and was built at the bulk's r²SCAN+rVV10 lattice constants. Its lowest two layers are held, as is the underside's ending of H. The top's reconstruction and cover were chosen, and weren't tested against others. For this record DFT relaxed all but the 64 held atoms of the slab's 160 (Ge₂Si₁₁₀H₄₈), in a periodic cell of 15.37 by 15.37 Å at 90° (2.36 nm²) that is 30 Å high.", "dft": "Plane-wave PAW DFT in our DFT code, with a cutoff of 510 eV (around which the plane waves fade out), the single k-point (0.25, 0.25), Gaussian smearing of 0.02 eV and a dipole correction. Each gas is one molecule in a box, at the same cutoff. Structures were converged on r²SCAN+rVV10's own forces, to 0.03 eV/Å unless a doubt says otherwise, by our optimiser, in which a learned potential only chooses the next point. Each energy is then a single point with a search for lower electronic states, magnetic ones included. The values in HSE06-D3(BJ), rev-vdW-DF2, RPBE and ωB97M-V are such single points on r²SCAN+rVV10's structures, and not those methods' own minima or saddles. RPBE has no dispersion term, so can put a state that dispersion binds, as it does a large adsorbed molecule, far too high.", "search": "Paths were searched with the potential PET-MAD (PET-MAD-S 1.6, learned from r²SCAN without spin), with D3(BJ) added. From 2 choices of reacting atoms it relaxed 112 poses with the bonds half made, tried to climb from 19 of them to saddles, and drove the bonds from 10 other starts, and found 14 paths, repeats included. The choices were of these sorts: the two bonds swap partners; the molecule's Si atom gives one of its own H atoms to the leaving group, and takes the surface's. 4 of the lowest paths were then tried in DFT. The record gives one that runs downhill from the gas if there is one, and otherwise the lowest, preferring those without side reactions. Each saddle has a negative curvature in DFT, and was followed down on both sides. A lower path, or another reaction altogether, may exist. Any barrier between the gas and the path's start wasn't searched for in DFT.", "clusters": "A value “on a cluster” is the slab's in ωB97M-V, plus the named method's less ωB97M-V's on H16Ge2Si4, which is cut from each structure around the reacting atoms, with H on its 8 cut bonds. A gas is its own cluster. Those runs are our DFT code's, all-electron and scalar-relativistic, with the functionals in x2c-TZVPPall with added diffuse functions, and with no counterpoise correction. CCSD(T) is on restricted Hartree–Fock orbitals, with a frozen core and frozen natural orbitals, in x2c-TZVPPall, and MP2 adds the step to x2c-QZVPPall with diffuse functions, without extrapolating. Whatever the cluster leaves out, such as most of a molecule's binding by dispersion, stays the hybrid's. As a test of the cut, the change from r²SCAN+rVV10 to ωB97M-V in the barrier differs by 0.04 eV between cluster and slab, or 2% of that value.", "zero_point_terms": "They are harmonic, from the vibrations of 14 atoms at and around the reacting bonds, with all the others held. Each is for r²SCAN+rVV10's own states, and needn't suit a method whose value is between others.", "warnings": "The optimiser's points go through the program's interface for dynamics, which can warn of a trajectory's energy whenever the search jumps to an unrelated structure. A real change of electronic state at a given structure shows against its single point, and is then listed as a doubt."}, "known_errors": ["This sort of step hasn't been checked against measurements. Where 17 of our saddles' energies from the gas were set against experiments, mostly for small molecules on silicon and metals, r²SCAN+rVV10 was off by 0.38 eV on average (70% of their mean size), and too low in 16. On the same structures the error was 0.30 eV (55%) in rev-vdW-DF2, 0.28 eV (51%) in RPBE.", "In 94 random steps of this kind, a second search with two to four times the tries found a path more than 0.1 eV lower, or one with no barrier, in 6, where barriers averaged 1.0 eV. Six slower ones hadn't ended, and neither search can find a mechanism that wasn't among its routes.", "On our structures, mostly of non-metals, VASP's single points repeated 133 of r²SCAN+rVV10's barriers to 0.008 eV on average (1% of their mean size), and 159 reaction energies to 0.012 eV (1%). A finer k-mesh moved such values by under 0.01 eV on average (under 1%), and by 0.17 eV at most.", "Energies are electronic ones, extrapolated to no smearing, with no zero-point, thermal or entropy terms and no spin–orbit coupling. They hold for this slab and coverage, and the slab's size wasn't varied for this case."], "reacting_bonds": {"site_and_mechanism": "the molecule's Si atom gives one of its own H atoms to the leaving group, and takes the surface's", "bonds_to_form": ["Si162–Ge11", "Si162–H159", "H164–H163"], "bonds_to_break": ["Si162–H163", "Si162–H164", "Ge11–H159"]}, "outcome": "One saddle was found on the path.", "values": [{"quantity": "barrier", "definition": "The energy of the saddle less that of the adsorbed complex. The path itself starts 0.06 eV above the latter, and no barrier between those two was calculated.", "eV": {"r²SCAN+rVV10": 2.18, "CCSD(T) on a cluster": 2.42, "HSE06-D3(BJ)": 2.25, "rev-vdW-DF2": 2.09, "RPBE": 1.91, "ωB97M-V": 2.34}, "agreement": "The slab's 4 methods with dispersion span 0.25 eV, or 11% of r²SCAN+rVV10's value.", "zero_point_term_to_add_eV": {"r²SCAN+rVV10": -0.12}}, {"quantity": "saddle's energy from the gas", "definition": "The energy of the saddle less that of the reactants apart. It's negative where the saddle lies below the gas's level.", "eV": {"r²SCAN+rVV10": 1.84, "CCSD(T) on a cluster": 1.92, "HSE06-D3(BJ)": 1.72, "rev-vdW-DF2": 1.74, "RPBE": 2.3, "ωB97M-V": 1.84}, "agreement": "The slab's 4 methods with dispersion agree on the sign, and span 0.12 eV, or 7% of r²SCAN+rVV10's value. RPBE, without dispersion, has the same sign as r²SCAN+rVV10.", "zero_point_term_to_add_eV": {"r²SCAN+rVV10": -0.08}}, {"quantity": "reverse barrier", "definition": "The energy of the saddle less that of the path's end.", "eV": {"r²SCAN+rVV10": 2.32, "CCSD(T) on a cluster": 2.49, "HSE06-D3(BJ)": 2.41, "rev-vdW-DF2": 2.28, "RPBE": 2.19, "ωB97M-V": 2.36}, "agreement": "The slab's 4 methods with dispersion span 0.13 eV, or 6% of r²SCAN+rVV10's value.", "zero_point_term_to_add_eV": {"r²SCAN+rVV10": -0.03}}, {"quantity": "largest rise", "definition": "Each method's own largest rise from one state to a later one, between the reactants and the products, among the states that it calculated. In r²SCAN+rVV10 it's from the adsorbed complex to the saddle.", "eV": {"r²SCAN+rVV10": 2.18, "CCSD(T) on a cluster": 2.42, "HSE06-D3(BJ)": 2.25, "rev-vdW-DF2": 2.09, "RPBE": 2.3, "ωB97M-V": 2.34}, "agreement": "The slab's 4 methods with dispersion span 0.25 eV, or 11% of r²SCAN+rVV10's value.", "zero_point_term_to_add_eV": {"r²SCAN+rVV10": -0.12}}, {"quantity": "adsorption energy", "definition": "The energy of the adsorbed complex less that of the reactants apart. It's negative where the gas binds, before it reacts. Only places near the reacting sites were searched.", "eV": {"r²SCAN+rVV10": -0.34, "CCSD(T) on a cluster": -0.5, "HSE06-D3(BJ)": -0.53, "rev-vdW-DF2": -0.35, "RPBE": 0.39, "ωB97M-V": -0.5}, "agreement": "The slab's 4 methods with dispersion agree on the sign, and span 0.19 eV, or 56% of r²SCAN+rVV10's value. RPBE, without dispersion, has the opposite sign to r²SCAN+rVV10.", "zero_point_term_to_add_eV": {"r²SCAN+rVV10": 0.04}}, {"quantity": "reaction energy", "definition": "The energy of the products apart less that of the reactants apart. It's negative where the step releases energy. The surface after was relaxed from this path's end, and may not be in its lowest form.", "eV": {"r²SCAN+rVV10": -0.44, "CCSD(T) on a cluster": -0.5, "HSE06-D3(BJ)": -0.62, "rev-vdW-DF2": -0.49, "RPBE": 0.04, "ωB97M-V": -0.45}, "agreement": "The slab's 4 methods with dispersion agree on the sign, and span 0.18 eV, or 41% of r²SCAN+rVV10's value. RPBE, without dispersion, has the opposite sign to r²SCAN+rVV10.", "zero_point_term_to_add_eV": {"r²SCAN+rVV10": -0.1}}, {"quantity": "reaction energy before anything leaves", "definition": "The energy of the path's end less that of the reactants apart.", "eV": {"r²SCAN+rVV10": -0.49, "CCSD(T) on a cluster": -0.57, "HSE06-D3(BJ)": -0.69, "rev-vdW-DF2": -0.54, "RPBE": 0.11, "ωB97M-V": -0.52}, "agreement": "The slab's 4 methods with dispersion agree on the sign, and span 0.20 eV, or 41% of r²SCAN+rVV10's value. RPBE, without dispersion, has the opposite sign to r²SCAN+rVV10.", "zero_point_term_to_add_eV": {"r²SCAN+rVV10": -0.05}}, {"quantity": "desorption energy of what leaves", "definition": "The energy of the products apart less that of the path's end. It includes the surface's relaxation afterwards, and no barrier to it was searched for.", "eV": {"r²SCAN+rVV10": 0.05, "CCSD(T) on a cluster": 0.07, "HSE06-D3(BJ)": 0.07, "rev-vdW-DF2": 0.05, "RPBE": -0.07, "ωB97M-V": 0.08}, "agreement": "The slab's 4 methods with dispersion agree on the sign, and span 0.03 eV. RPBE, without dispersion, has the opposite sign to r²SCAN+rVV10.", "zero_point_term_to_add_eV": {"r²SCAN+rVV10": -0.05}}], "rate_constants": {"about": "log₁₀ of rates in s⁻¹ over one saddle at one site, by harmonic transition-state theory. Each takes its method's energies, and r²SCAN+rVV10's quantum vibrations of the atoms that the zero-point terms cover, with those under 50 cm⁻¹ raised to that. The spread is that of the methods with dispersion. It isn't the whole error, since tunnelling, other paths, anharmonic motion and the other atoms' entropy are left out. None is given where a barrier is too low for the theory, or from a molecule that the method binds by under 3kT. They haven't been checked against measurements, and aren't rates of growth or etching.", "tables": [{"of": "From the gas over the saddle. It's for a free site and an ideal gas at 1 Torr, and holds while adsorbed molecules mostly desorb again. None is given where they would mostly fill the site.", "rates": [{"celsius": 400, "log10_per_second": {"r²SCAN+rVV10": -10.3, "CCSD(T) on a cluster": -10.9, "HSE06-D3(BJ)": -9.4, "rev-vdW-DF2": -9.5, "RPBE": -13.8, "ωB97M-V": -10.3}, "spread_in_decades": 1.5}, {"celsius": 600, "log10_per_second": {"r²SCAN+rVV10": -7.0, "CCSD(T) on a cluster": -7.5, "HSE06-D3(BJ)": -6.3, "rev-vdW-DF2": -6.4, "RPBE": -9.7, "ωB97M-V": -7.1}, "spread_in_decades": 1.2}, {"celsius": 800, "log10_per_second": {"r²SCAN+rVV10": -4.9, "CCSD(T) on a cluster": -5.3, "HSE06-D3(BJ)": -4.4, "rev-vdW-DF2": -4.5, "RPBE": -7.1, "ωB97M-V": -4.9}, "spread_in_decades": 0.9}, {"celsius": 1000, "log10_per_second": {"r²SCAN+rVV10": -3.5, "CCSD(T) on a cluster": -3.8, "HSE06-D3(BJ)": -3.0, "rev-vdW-DF2": -3.1, "RPBE": -5.3, "ωB97M-V": -3.5}, "spread_in_decades": 0.8}]}, {"of": "From the adsorbed complex over the saddle. The molecule can desorb instead, so this doesn't rank gases by how readily they react.", "rates": [{"celsius": 400, "log10_per_second": {"r²SCAN+rVV10": -1.9, "CCSD(T) on a cluster": -3.7, "HSE06-D3(BJ)": -2.5, "rev-vdW-DF2": -1.2, "RPBE": null, "ωB97M-V": -3.1}, "spread_in_decades": 2.5}, {"celsius": 600, "log10_per_second": {"r²SCAN+rVV10": 1.7, "CCSD(T) on a cluster": 0.4, "HSE06-D3(BJ)": 1.3, "rev-vdW-DF2": 2.3, "RPBE": null, "ωB97M-V": 0.8}, "spread_in_decades": 1.9}, {"celsius": 800, "log10_per_second": {"r²SCAN+rVV10": 4.0, "CCSD(T) on a cluster": 2.9, "HSE06-D3(BJ)": 3.7, "rev-vdW-DF2": 4.4, "RPBE": null, "ωB97M-V": 3.3}, "spread_in_decades": 1.5}, {"celsius": 1000, "log10_per_second": {"r²SCAN+rVV10": null, "CCSD(T) on a cluster": 4.7, "HSE06-D3(BJ)": 5.3, "rev-vdW-DF2": null, "RPBE": null, "ωB97M-V": 5.0}}]}]}, "states": {"about": "All of these are r²SCAN+rVV10's, unless a key names another method. An atom's number is its place in the cell, and a bonded neighbour is any atom within about 1.3 times the sum of the covalent radii, which at a saddle can be a mere contact. Energies count from the surface before the step, with any arriving gas far away. An imaginary wavenumber is from DFT's curvature along a direction that the optimiser's model gave, so its size is a lower limit. Stiff vibrations are the harmonic ones above 1300 cm⁻¹, of the atoms around the reacting bonds alone. Bader's charges are left out where their basins were doubtful, and on a slab with covalent bonds between like atoms, where their signs can mislead. Löwdin's are on another scale, and are too positive by the electrons that their orbitals miss, as their mean shows. A slab's gap and edges are those of the whole thin slab at its k-points, surface states and underside included, so they aren't the material's own. Those points omit Γ, so they can overstate even the slab's gap, and serve only to compare states. Where a molecule has no bound empty level, its LUMO is a state of its box. The dipole is the whole cell's, and is positive where its positive end is on top.", "in_order": [{"state": "the surface before the step", "is": "a minimum", "lengths_Å": {"Ge11–H159": 1.54}, "stiff_vibrations_per_cm": [2061, 2067], "bonded_neighbours_Å": {"Ge11": "H159 1.54, Si23 2.39, Si27 2.39, Ge12 2.49", "H159": "Ge11 1.54"}, "loewdin_charges_e": {"Ge11": 0.05, "H159": -0.01, "mean of all atoms": 0.04}, "gap_eV": {"r²SCAN+rVV10": 1.99, "HSE06-D3(BJ)": 2.44}, "band_edges_from_the_vacuum_eV": {"r²SCAN+rVV10": {"highest_filled": -5.37, "lowest_empty": -3.38}, "HSE06-D3(BJ)": {"highest_filled": -5.62, "lowest_empty": -3.17}}, "dipole_e_Å": 0.21}, {"state": "the arriving gas", "is": "a molecule of Si₂H₆", "lengths_Å": {"H164–H163": 2.41, "Si162–H163": 1.48, "Si162–H164": 1.48}, "stiff_vibrations_per_cm": [2209, 2214, 2215, 2216, 2224, 2225], "bonded_neighbours_Å": {"Si162": "H165 1.48, H164 1.48, H163 1.48, Si161 2.34", "H163": "Si162 1.48", "H164": "Si162 1.48"}, "loewdin_charges_e": {"Si162": 0.4, "H163": -0.07, "H164": -0.07, "mean of all atoms": 0.05}, "homo_lumo_gap_eV": {"r²SCAN+rVV10": 7.19, "HSE06-D3(BJ)": 7.45}}, {"state": "the adsorbed complex", "is": "a minimum off the path, the lowest that was found with the gas whole, which may lie at another site", "energy_eV": -0.34, "lengths_Å": {"H164–H163": 2.41, "Si162–H163": 1.49, "Si162–H164": 1.49, "Si162–H150": 2.81, "Si161–H151": 2.81}, "stiff_vibrations_per_cm": [2063, 2070, 2185, 2194, 2203, 2208, 2210, 2215], "bonded_neighbours_Å": {"H150": "Si6 1.49", "H151": "Si7 1.49", "Si161": "H168 1.49, H166 1.49, H167 1.49, Si162 2.35", "Si162": "H164 1.49, H165 1.49, H163 1.49, Si161 2.35", "H163": "Si162 1.49", "H164": "Si162 1.49"}, "loewdin_charges_e": {"H150": -0.07, "H151": -0.07, "Si161": 0.37, "Si162": 0.37, "H163": -0.1, "H164": -0.06, "mean of all atoms": 0.04}, "gap_eV": {"r²SCAN+rVV10": 1.99, "HSE06-D3(BJ)": 2.44}, "dipole_e_Å": 0.2}, {"state": "the path's start", "is": "a minimum", "energy_eV": -0.28, "lengths_Å": {"Si162–Ge11": 4.14, "Si162–H159": 2.91, "H164–H163": 2.41, "Si162–H163": 1.49, "Si162–H164": 1.49, "Ge11–H159": 1.54}}, {"state": "the saddle", "is": "a saddle", "energy_eV": 1.84, "lengths_Å": {"Si162–Ge11": 3.78, "Si162–H159": 2.68, "H164–H163": 1.09, "Si162–H163": 1.65, "Si162–H164": 1.55, "Ge11–H159": 1.54}, "angles_deg": {"H163–Si162–Ge11": 155, "H164–Si162–Ge11": 163, "H159–Ge11–Si162": 36, "H163–Si162–H159": 138, "H164–Si162–H159": 177, "Ge11–H159–Si162": 125, "Si162–H163–H164": 66, "Si162–H164–H163": 75}, "imaginary_wavenumber_per_cm": 873, "stiff_vibrations_per_cm": [1723, 2021, 2039, 2064, 2163, 2170, 2203, 2212], "bonded_neighbours_Å": {"Ge11": "H159 1.54, Si27 2.39, Si23 2.39, Ge12 2.49", "H159": "Ge11 1.54", "Si162": "H165 1.49, H164 1.55, H163 1.65, Si161 2.34", "H163": "Si162 1.65", "H164": "Si162 1.55"}, "loewdin_charges_e": {"Ge11": 0.06, "H159": -0.04, "Si162": 0.03, "H163": 0.12, "H164": 0.08, "mean of all atoms": 0.04}, "gap_eV": {"r²SCAN+rVV10": 1.98, "HSE06-D3(BJ)": 2.44}, "dipole_e_Å": 0.28}, {"state": "the path's end", "is": "a minimum", "energy_eV": -0.49, "lengths_Å": {"Si162–Ge11": 2.39, "Si162–H159": 1.49, "H164–H163": 0.74, "Si162–H163": 3.34, "Si162–H164": 3.7, "Ge11–H159": 3.14}, "stiff_vibrations_per_cm": [2064, 2173, 2195, 2203, 2211, 2221, 4396], "bonded_neighbours_Å": {"Ge11": "Si162 2.39, Si27 2.40, Si23 2.40, Ge12 2.50", "H159": "Si162 1.49", "Si162": "H165 1.49, H159 1.49, Si161 2.34, Ge11 2.39", "H163": "H164 0.74", "H164": "H163 0.74"}, "loewdin_charges_e": {"Ge11": -0.07, "H159": -0.06, "Si162": 0.27, "H163": 0.04, "H164": 0.03, "mean of all atoms": 0.04}, "gap_eV": {"r²SCAN+rVV10": 1.99, "HSE06-D3(BJ)": 2.44}, "dipole_e_Å": 0.25}, {"state": "the surface after the step", "is": "a minimum", "lengths_Å": {"Si162–Ge11": 2.39, "Si162–H159": 1.49, "Ge11–H159": 3.14}, "stiff_vibrations_per_cm": [2060, 2175, 2194, 2202, 2211, 2220], "bonded_neighbours_Å": {"Ge11": "Si162 2.39, Si27 2.40, Si23 2.40, Ge12 2.50", "H159": "Si162 1.49", "Si162": "H165 1.49, H159 1.49, Si161 2.34, Ge11 2.39"}, "loewdin_charges_e": {"Ge11": -0.07, "H159": -0.06, "Si162": 0.28, "mean of all atoms": 0.04}, "gap_eV": {"r²SCAN+rVV10": 1.99, "HSE06-D3(BJ)": 2.44}, "band_edges_from_the_vacuum_eV": {"r²SCAN+rVV10": {"highest_filled": -5.35, "lowest_empty": -3.36}, "HSE06-D3(BJ)": {"highest_filled": -5.59, "lowest_empty": -3.15}}, "dipole_e_Å": 0.24}, {"state": "the leaving gas", "is": "a molecule of H₂", "lengths_Å": {"H164–H163": 0.74}, "stiff_vibrations_per_cm": [4429], "bonded_neighbours_Å": {"H163": "H164 0.74", "H164": "H163 0.74"}, "loewdin_charges_e": {"H163": 0.04, "H164": 0.04, "mean of all atoms": 0.04}, "homo_lumo_gap_eV": {"r²SCAN+rVV10": 10.91, "HSE06-D3(BJ)": 11.49}}]}, "structures": {"about": "Positions in Å of the reacting groups and the atoms that hold them, with the vacuum along +z. The slab is periodic in its plane, so two bonded atoms may be printed a cell apart. The minima and saddles are r²SCAN+rVV10's.", "the path's start": "Ge11 8.37 7.70 15.02; Ge12 10.85 7.69 15.03; Si23 7.79 5.74 13.78; Si27 7.79 9.64 13.75; H159 7.80 7.75 16.44; Si161 5.94 5.36 17.87; Si162 7.99 6.04 18.79; H163 8.18 5.35 20.09; H164 9.13 5.70 17.90; H165 8.00 7.50 19.04; H166 5.84 5.74 16.43; H167 5.80 3.89 17.98; H168 4.82 6.00 18.60", "the saddle": "Ge11 8.37 7.71 15.01; Ge12 10.85 7.69 15.04; Si23 7.78 5.73 13.79; Si27 7.79 9.65 13.74; H159 7.79 7.79 16.43; Si161 6.12 5.54 17.91; Si162 8.34 6.08 18.42; H163 7.66 5.56 19.82; H164 8.65 5.14 19.62; H165 8.37 7.40 19.10; H166 5.91 5.68 16.44; H167 5.89 4.11 18.27; H168 5.09 6.38 18.57", "the path's end": "Ge11 8.35 7.70 15.06; Ge12 10.85 7.70 15.04; Si23 7.79 5.75 13.78; Si27 7.80 9.63 13.74; H159 6.29 9.08 16.98; Si161 6.05 6.05 17.76; Si162 7.25 7.96 17.16; H163 9.54 5.82 18.31; H164 10.03 5.61 17.80; H165 8.22 8.37 18.22; H166 5.54 5.41 16.52; H167 6.92 5.07 18.47; H168 4.90 6.38 18.63"}, "run_times": ["relaxations with the learned potential PET-MAD and D3(BJ) (160 atoms): 35 s on 8 vCPUs (AMD EPYC).", "search for the step's paths with the learned potential PET-MAD and D3(BJ) (168 atoms): 9,564 s on 16 vCPUs (AMD EPYC).", "r²SCAN+rVV10 relaxation in our DFT code, with the learned potential PET-MAD choosing the steps, 5 runs (160 to 168 atoms): 57 to 102 s each on 16 vCPUs (AMD EPYC).", "r²SCAN+rVV10 single point in our DFT code, with a search for lower electronic states, 8 runs (160 to 168 atoms): 154 to 230 s each on 16 vCPUs (AMD EPYC, Intel Xeon).", "r²SCAN+rVV10 relaxation of a molecule in our DFT code, with the learned potential PET-MAD choosing the steps, 2 runs (2 to 8 atoms): 16 to 24 s each on 8 vCPUs (AMD EPYC, Intel Xeon).", "r²SCAN+rVV10 single point of a molecule in our DFT code, with a search for lower electronic states, 2 runs (2 to 8 atoms): 25 to 39 s each on 8 vCPUs (AMD EPYC, Intel Xeon).", "r²SCAN+rVV10 search for saddles and their ends in our DFT code, with the learned potential PET-MAD choosing the steps (168 atoms): 1,769 s on 16 vCPUs (AMD EPYC).", "rev-vdW-DF2 single point of a molecule in our DFT code, with a search for lower electronic states, 2 runs (2 to 8 atoms): 11 to 13 s each on 8 vCPUs (AMD EPYC).", "RPBE single point of a molecule in our DFT code, with a search for lower electronic states, 2 runs (2 to 8 atoms): 6 to 8 s each on 8 vCPUs (AMD EPYC).", "HSE06-D3(BJ) single point of a molecule in our DFT code, with a search for lower electronic states, 2 runs (2 to 8 atoms): 13 to 17 s each on 8 vCPUs (AMD EPYC, Intel Xeon).", "ωB97M-V single point of a molecule in our DFT code, with a search for lower electronic states, 2 runs (2 to 8 atoms): 34 to 54 s each on 8 vCPUs (AMD EPYC).", "rev-vdW-DF2 single point in our DFT code, with a search for lower electronic states (160 atoms): 78 s on 16 vCPUs (AMD EPYC).", "RPBE single point in our DFT code, with a search for lower electronic states (160 atoms): 54 s on 16 vCPUs (AMD EPYC).", "HSE06-D3(BJ) single point in our DFT code, with a search for lower electronic states (160 atoms): 23 s on one H200.", "ωB97M-V single point in our DFT code, with a search for lower electronic states (160 atoms): 78 s on one H200.", "rev-vdW-DF2 single points on 4 structures in our DFT code, with a search for lower electronic states (168 atoms): 515 s on 16 vCPUs (AMD EPYC).", "RPBE single points on 4 structures in our DFT code, with a search for lower electronic states (168 atoms): 357 s on 16 vCPUs (AMD EPYC).", "HSE06-D3(BJ) single points on 4 structures in our DFT code, with a search for lower electronic states (168 atoms): 85 s on one H200.", "ωB97M-V single points on 4 structures in our DFT code, with a search for lower electronic states (168 atoms): 313 s on one H200.", "r²SCAN+rVV10 force constants by finite differences in our DFT code, 5 runs (160 to 168 atoms): 587 to 2,203 s each on 16 vCPUs (AMD EPYC, Intel Xeon).", "r²SCAN+rVV10 force constants by finite differences in our DFT code, 2 runs (2 to 8 atoms): 28 to 80 s each on 8 vCPUs (AMD EPYC).", "single points of a molecule or a capped cluster in HSE06-D3(BJ), ωB97M-V, r²SCAN+rVV10, in a triple-zeta basis, in our DFT code, 7 runs (2 to 22 atoms): 5 to 28 s each on 8 vCPUs (AMD EPYC).", "CCSD(T) of a molecule or a capped cluster in a triple-zeta basis, with MP2 in a quadruple-zeta one, in our DFT code, 5 runs (14 to 22 atoms): 35 to 228 s each on 16 vCPUs (AMD EPYC).", "CCSD(T) of a molecule or a capped cluster in a triple-zeta basis, with MP2 in a quadruple-zeta one, in our DFT code, 2 runs (2 to 8 atoms): 5 to 6 s each on 8 vCPUs (AMD EPYC)."]}